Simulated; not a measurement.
{"formula": "KTi8O16", "space_group": "P-1", "property": "relaxed structure and formation energy", "method": {"name": "r²SCAN+U (U = 1.4 eV on Ti)", "program": "dft", "known_error": "On oxides and halides with a U in our tests, it missed measured formation enthalpies by 0.03 eV per atom and volumes by 1% on average. Its competing phases and elements may have used any of our builds. Put on one zero, their energies agreed within 0.13 meV per atom in nine of ten, but about one magnetic run in fifty ended in another state."}, "notes": ["A learned potential took the relaxation's first steps, and DFT finished it. No distortion of lower symmetry was looked for, except any that an order of spins or orbitals brings, so the crystal may be unstable against one.", "The hull is built from a list of measured and predicted phases of these elements, in the same method. Most of those were relaxed by a learned potential and then loosely by DFT, which in a few left the potential's cell as it was.", "The energies of the metals with a U, and of O₂, F₂ and Cl₂, each have a shift that is fitted to measured formation enthalpies.", "The states at the Fermi level are averaged over about 0.1 eV.", "A label such as Ti1 counts that element's sites, in the structure's order.", "The formation energy is relative to bcc K, Ti's fitted energy and O₂'s fitted energy.", "Our list of phases has no other structure of this formula, so none was compared.", "r²SCAN+U can choose the wrong magnetic order, or give one to a crystal that really has none."], "caution": "Some of these results are doubtful; see the notes after them.", "structure": {"cell": {"a": 5.946, "b": 7.326, "c": 7.378, "alpha": 87.83, "beta": 78.31, "gamma": 78.22}, "sites": [["K", "1a", 0, 0, 0], ["Ti", "2i", 0.0719, 0.1882, 0.5155], ["Ti", "2i", 0.1671, 0.5125, 0.8173], ["Ti", "2i", 0.3381, 0.4724, 0.1783], ["Ti", "2i", 0.425, 0.8185, 0.4748], ["O", "2i", 0.0254, 0.6266, 0.2942], ["O", "2i", 0.1462, 0.3601, 0.0475], ["O", "2i", 0.1686, 0.7068, 0.6242], ["O", "2i", 0.1704, 0.9491, 0.3634], ["O", "2i", 0.3263, 0.0523, 0.6347], ["O", "2i", 0.3324, 0.2948, 0.377], ["O", "2i", 0.3528, 0.6384, 0.9518], ["O", "2i", 0.4853, 0.3779, 0.7035]], "relaxed_in": "r²SCAN+U (U = 1.4 eV on Ti)", "before_relaxation": {"source": "a guess, made by putting other elements into another crystal's structure, and relaxing or resizing it with learned potentials", "space_group": "P-1", "cell": {"a": 5.904, "b": 7.348, "c": 7.349, "alpha": 87.66, "beta": 78.42, "gamma": 78.39}, "sites": [["K", "1a", 0, 0, 0], ["Ti", "2i", 0.0743, 0.1861, 0.5128], ["Ti", "2i", 0.1684, 0.5125, 0.8141], ["Ti", "2i", 0.3365, 0.4741, 0.1795], ["Ti", "2i", 0.4261, 0.8205, 0.4741], ["O", "2i", 0.0219, 0.6247, 0.2943], ["O", "2i", 0.1445, 0.361, 0.0504], ["O", "2i", 0.1687, 0.7057, 0.6249], ["O", "2i", 0.1695, 0.9501, 0.3612], ["O", "2i", 0.3259, 0.0504, 0.6367], ["O", "2i", 0.3332, 0.2953, 0.3779], ["O", "2i", 0.351, 0.6365, 0.9495], ["O", "2i", 0.4814, 0.3771, 0.7053]]}}, "values": {"formation_energy_eV_per_atom": -3.224, "energy_above_hull_meV_per_atom": 11, "band_gap_eV": 0.0, "states_at_fermi_level_per_eV_per_atom": 0.12, "unenhanced_sommerfeld_coefficient_mJ_per_K2_per_mol_of_atoms": 0.29, "density_g_per_cm3": 3.65, "volume_Å3_per_atom": 12.32, "magnetic_order": "ferromagnetic", "kind_of_order_is_decided_in_this_method": false, "net_moment_μB_per_formula_unit": 1.0, "dimensions_of_bonding": 3, "is_polar": false, "nearest_neighbours_Å": {"Ti–O": 1.91, "K–O": 2.99}, "neighbours": {"K": "8 O at 2.99 to 3.05 Å [distorted KO₈ cube; 4 more O at 3.43 Å]", "Ti1, Ti2, Ti3 and Ti4": "6 O at 1.91 to 2.03 Å [TiO₆ octahedron, angles 80 to 101°]", "O1, O3, O6 and O8": "3 Ti at 1.91 to 2.01 Å", "O2, O4, O5 and O7": "3 Ti at 1.92 to 2.03 Å and 1 K at 2.99 to 3.05 Å"}, "shortest_distances_of_other_pairs_Å": {"Ti–Ti": 2.95, "K–Ti": 3.73}, "lowest_mixture_of_other_formulas": [{"formula": "TiO2", "space_group": "I4_1/amd", "share_of_atoms": 0.42, "formation_energy_eV_per_atom": -3.301, "structure_is_from": "the Materials Project"}, {"formula": "K2Ti6O13", "space_group": "C2/m", "share_of_atoms": 0.42, "formation_energy_eV_per_atom": -3.176, "structure_is_from": "the Materials Project"}, {"formula": "Ti3O5", "space_group": "Cmc2_1", "share_of_atoms": 0.16, "formation_energy_eV_per_atom": -3.22, "structure_is_from": "our own calculations"}], "energy_above_that_mixture_meV_per_atom": 11}, "notes_on_the_results": {"notes": ["Through its 6 O, each Ti shares edges with 4 Ti, and corners with 4 Ti (Ti–O–Ti 129 to 134°). That count leaves out K.", "The TiO₂ in the mixture lies 8 meV per atom below its usual form, which is in space group P4_2/mnm (COD 9001681).", "The Ti₃O₅ in the mixture lies 24 meV per atom below a measured form, which is in space group C2/m (COD 2310725).", "The relaxed crystal is itself among the listed phases, one built by analogy with a form of KMn₈O₁₆.", "The magnetic order is undecided, since the lowest states are too close to rank with confidence.", "Occupations of the d shells' natural orbitals, out of 1 for each spin, with U = 1.4 eV on Ti: Ti1, majority 0.30, 0.29, 0.21, 0.17, 0.15 and minority 0.30, 0.29, 0.16 × 2, 0.14; Ti2, majority 0.46, 0.28, 0.27, 0.14 × 2 and minority 0.27 × 2, 0.14, 0.13, 0.11; Ti3, majority 0.30, 0.29, 0.19, 0.18, 0.16 and minority 0.29 × 2, 0.15 × 3; Ti4, majority 0.30 × 2, 0.18, 0.16, 0.15 and minority 0.30, 0.29, 0.16 × 2, 0.15.", "The electrons with a U may settle in several states, and this is the lowest that a search found in this cell.", "Any gap is under 0.05 eV. Its Fermi level lies about 0.2 eV above a gap of about 2.9 eV, with 1 electron between them for every 25 atoms. A functional without exact exchange, or a high symmetry, can spread out a carrier that the real crystal traps.", "The crystal comes out as a metal with its U, which suits insulators: a U favours moments, and an order of charges or orbitals that would open a gap can be missed."]}, "run_times": {"relaxation_and_ground_state": ["The learned potential PET-MAD, first guess at the structure, which DFT may not use (25 atoms): 18 s on 4 vCPUs (AMD EPYC).", "r²SCAN+U single point, 25 runs: from 6 s (25 atoms, 24 k-points, spin-polarised, light settings) to 3.4 min (25 atoms, 324 k-points, spin-polarised) on 16 vCPUs, summing to 16 min.", "r²SCAN+U search for the lowest filling of the orbitals, 2 runs (25 atoms, 12 k-points, spin-polarised, light settings): 32 s to 6.2 min each on 4 vCPUs (Intel Xeon).", "r²SCAN+U relaxation, 3 runs (25 atoms): from 21 s (140 k-points, 6 steps) to 6.2 min (140 k-points, spin-polarised, 9 steps) on 16 vCPUs, summing to 9.5 min.", "r²SCAN+U single point with band energies, 2 runs (25 atoms, 324 k-points, spin-polarised): 1.9 min (bands at 39 k-points) and 2.7 min (bands at 389 k-points) on 16 vCPUs (Intel Xeon).", "Together these used 8.4 vCPU-hours."]}}